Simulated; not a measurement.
{"formula": "BaFeSi4O10", "space_group": "P4/ncc", "property": "the thermal expansion, the Grüneisen parameter, and the volume and bulk modulus when warm", "method": {"name": "quasi-harmonic phonons, starting from the crystal as relaxed in r²SCAN+U (U = 2.5 eV on Fe)", "program": "The DFT code; the learned potential PET-OMat", "settings": {"functional": "r2SCAN+U", "axes": false}, "run_in": "r²SCAN+U", "in_general": "Phonons at a few wavevectors are calculated with the crystal pulled and pushed, after relaxing it in the chosen functional. Grüneisen's relation gives the expansion, at the volume of 0 K. Further anharmonicity and magnetic disorder are left out. For 50 simple crystals at 300 K, PBEsol and r²SCAN were typically 5–10% off measurement, and one time in ten a quarter off (Adachi, 2009; Corruccini and Gniewek, 1961; others). The DFT code gives the forces and stresses. Our own scripts take the compliance and the phonons by finite differences, and sum over the modes. Learned potentials, on structures that they relaxed, usually guide the choice of wavevectors and swelling."}, "structure": {"origin_choice": 2, "cell": {"a": 7.553, "c": 16.181}, "sites": [["Ba", "4b", 0.75, 0.25, 0], ["Fe", "4c", 0.25, 0.25, 0.0926], ["Si", "16g", 0.0174, 0.0666, 0.3456], ["O", "8f", 0.529, 0.471, 0.25], ["O", "16g", 0.0035, 0.2204, 0.863], ["O", "16g", 0.0236, 0.1134, 0.0902]], "relaxed_in": "r²SCAN+U (U = 2.5 eV on Fe)", "starting_structure": "a measured one from the Crystallography Open Database"}, "values": {"mean_linear_thermal_expansion_at_300_K_by_r²SCAN+U_in_10⁻⁶/K": null, "mean_linear_thermal_expansion_from_300_to_1000_K_by_r²SCAN+U_in_10⁻⁶/K": null, "mean_Grüneisen_parameter_at_300_K_by_r²SCAN+U": null, "thermal_pressure_coefficient_at_300_K_by_r²SCAN+U_in_MPa/K": null, "Reuss_bulk_modulus_at_300_K_by_r²SCAN+U_in_GPa": null, "heat_capacity_at_constant_pressure_at_300_K_by_r²SCAN+U_in_J/(K·mol_of_atoms)": null, "volume_at_300_K_with_vibrations_by_r²SCAN+U_in_Å³_per_atom": null, "mean_linear_thermal_expansion_at_300_K_in_the_full_quasi-harmonic_approximation_by_r²SCAN+U_in_10⁻⁶/K": null, "share_of_the_positive_part_of_the_expansion_at_300_K_that_modes_with_a_negative_Grüneisen_parameter_cancel_by_r²SCAN+U_in_%": null}, "notes_on_the_results": {"notes": ["Thermal expansion, quasi-harmonic to first order, in the DFT code with r²SCAN+U. The expansion isn't settled, since some modes change so steeply with strain that the approximation fails by 300 K, as it does near a soft mode or in a very anharmonic crystal. The mode most at fault lies at 41 cm⁻¹, with 61% of its kinetic energy on O, and has a Grüneisen parameter of −13.7. Taken at face value it gives a mean linear coefficient of −2.7 × 10⁻⁶/K. The numbers that follow may be far off, and aren't counted as results. The phonons are frozen waves at one special wavevector, in a supercell of 128 atoms, with the crystal pulled and pushed by up to 0.8%. The wavevectors were chosen by the learned potential PET-OMat, which gives 8.7 × 10⁻⁶/K for the mean coefficient, on a structure that the potential relaxed and DFT didn't.", "At 300 K the mean linear coefficient is −2.7 × 10⁻⁶/K. The mean coefficient is −4.3 at 100 K, −3.4 at 200 K, −2.2 at 400 K, −1.9 at 500 K, −1.5 at 700 K, −1.2 at 1000 K and −1.0 at 1300 K, and averages −1.7 from 300 to 1000 K. The modes and the stiffness are kept as at 0 K, so a real crystal's coefficient usually rises further when hot.", "At 300 K the coefficient is the mean Grüneisen parameter, −0.35, times the heat capacity, 1.88 J/(K cm³), over three times the bulk modulus, 81.6 GPa by Reuss's bound, all at the volume that zero-point motion gives at 0 K. The first two multiply to the thermal pressure coefficient, by which the pressure rises at fixed volume: −0.67 MPa/K. The full quasi-harmonic approximation, which lets the crystal soften as it swells and here, as a simplification, takes each frequency as a straight line in the strain, gives −3.1 × 10⁻⁶/K, and in insulators tends to overshoot.", "The lowest third of the modes, at 134 cm⁻¹ on average and with 52% of their kinetic energy on O, have a Grüneisen parameter of −1.15, and add −4.3 × 10⁻⁶/K to the mean coefficient. For the middle third (389 cm⁻¹, 78% on O) those are 0.37 and 1.1, and for the highest (924 cm⁻¹, 57% on O) 0.45 and 0.5. Each parameter may be off by 0.4 or more.", "Modes with a negative Grüneisen parameter, which stiffen as the crystal swells, take 6.2 × 10⁻⁶/K from the mean coefficient, which is more than the rest adds. They lie at 51 cm⁻¹ on average, with 60% of their kinetic energy on O.", "Zero-point motion changes the static crystal's volume by +0.51%, and warming to 300 K by a further −0.31%, which makes 14.45 Å³ per atom. That takes the bulk modulus from the static crystal's 83.5 GPa to 82.7. The heat capacity at 300 K is 16.5 J/(K·mol of atoms) at constant volume, and 16.5 at constant pressure.", "The calculated modes' frequencies follow, in cm⁻¹ at the volume of 0 K, with each one's Grüneisen parameter under an even pressure in brackets. At R: 4 × 39 (−14), 4 × 51 (−5.04), 4 × 68 (−5.61), 4 × 72 (0.77), 4 × 86 (0.00), 4 × 101 (1.62), 4 × 108 (0.43), 4 × 119 (1.35), 4 × 129 (1.30), 4 × 140 (0.21), 4 × 151 (−0.42), 4 × 173 (0.91), 4 × 196 (0.69), 4 × 226 (0.24), 4 × 236 (0.33), 4 × 255 (0.11), 4 × 272 (−0.21), 4 × 287 (0.13), 4 × 311 (0.55), 4 × 333 (0.33), 4 × 346 (0.87), 4 × 355 (0.36), 4 × 371 (0.38), 4 × 387 (0.19), 4 × 392 (0.40), 4 × 410 (0.68), 4 × 419 (0.21), 4 × 435 (0.27), 4 × 448 (0.52), 4 × 467 (0.47), 4 × 477 (0.49), 4 × 521 (0.43), 4 × 554 (0.48), 4 × 597 (0.39), 4 × 649 (0.35), 4 × 714 (0.33), 4 × 753 (0.37), 4 × 762 (0.31), 4 × 984 (0.60), 4 × 1001 (0.61), 4 × 1021 (0.62), 4 × 1041 (0.63), 4 × 1052 (0.58), 4 × 1061 (0.59), 4 × 1112 (0.51), 4 × 1121 (0.49), 4 × 1162 (0.55), 4 × 1205 (0.53).", "In DFT the crystal is stable at the wavevectors that were calculated, near the volume that zero-point motion gives it, and hasn't been tested elsewhere. It is stable throughout the zone in the learned potential PET-OMat, on a structure that the potential relaxed and DFT didn't. Left out are defects, melting and other changes of phase, and any anharmonicity beyond the modes' shift with strain. The spins keep their order at 0 K, so what its loss does to the volume, which makes Invar and other magnets shrink, is left out too."]}, "run_times": {"this_calculation": ["The learned potential PET-OMat, relaxation, and quasi-harmonic phonons in supercells (64-atom unit cell): 5.9 min on 16 vCPUs (AMD EPYC).", "r²SCAN+U single point, 78 runs (spin-polarised): from 21 s (64 atoms, 32 k-points) to 3.1 min (128 atoms, 8 k-points) on 16 vCPUs, summing to 1.9 h.", "Together these used 32 vCPU-hours."]}}